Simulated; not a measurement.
{"formula": "Y2Si2O7", "space_group": "P2_1/m", "property": "relaxed structure and formation energy", "method": {"name": "r²SCAN", "program": "dft", "known_error": "On oxides and halides in our tests, it missed measured formation enthalpies by 0.07 eV per atom and volumes by 1% on average. Its competing phases and elements may have used one too. Put on one zero, their energies agreed within 0.13 meV per atom in nine of ten, but about one magnetic run in fifty ended in another state."}, "notes": ["A learned potential took the relaxation's first steps, and DFT finished it. No distortion of lower symmetry was looked for, except any that an order of spins or orbitals brings, so the crystal may be unstable against one.", "The hull is built from a list of measured and predicted phases of these elements, in the same method. Most of those were relaxed by a learned potential and then loosely by DFT, which in a few left the potential's cell as it was.", "In our tests the cohesive energies of 22 transition metals missed by 0.4 eV per atom on average, and a compound carries its elements' errors in proportion.", "A label such as Si1 counts that element's sites, in the structure's order.", "The formation energy is relative to hcp Y (ferromagnetic in r²SCAN, unlike the real metal; the moments lower that metal by about 40 meV per Y atom), diamond Si and O₂ molecules.", "A real form can lie above another if it is made at high pressure or temperature. DFT can also misrank two forms, as r²SCAN puts rutile above anatase, and hcp Co above bcc.", "The gap in r²SCAN is typically 20 to 30% too narrow, by our tests."], "values": {"formation_energy_eV_per_atom": -3.5, "energy_above_hull_meV_per_atom": 6, "cohesive_energy_eV_per_atom": 6.91, "band_gap_eV": 6.0, "gap_is_direct": false, "least_direct_gap_eV": 6.11, "density_g_per_cm3": 4.06, "volume_Å3_per_atom": 12.85, "magnetic_order": "none", "dimensions_of_bonding": 3, "is_polar": false, "nearest_neighbours_Å": {"Si–O": 1.61, "Y–O": 2.21}, "neighbours": {"Y": "7 O at 2.21 to 2.48 Å", "Si1 and Si2": "4 O at 1.61 to 1.68 Å [SiO₄ tetrahedron, angles 99 to 117°]", "O1, O2, O4 and O5": "1 Si at 1.61 Å and 2 Y at 2.21 to 2.46 Å", "O3": "2 Si at 1.67 and 1.68 Å (156° apart) and 2 Y at 2.48 Å"}, "shortest_distances_of_other_pairs_Å": {"Y–Si": 3.14, "Si–Si": 3.28, "Y–Y": 3.68}, "lowest_mixture_of_other_formulas": [{"formula": "Y2SiO5", "space_group": "C2/c", "share_of_atoms": 0.727, "formation_energy_eV_per_atom": -3.656, "structure_is_from": "the Materials Project"}, {"formula": "SiO2", "space_group": "P3_221", "share_of_atoms": 0.273, "formation_energy_eV_per_atom": -3.021, "structure_is_from": "the Materials Project"}], "energy_above_that_mixture_meV_per_atom": -17}, "measured": ["Measured on Y2Si2O7 (phase not stated): density 4.06 g/cm³.", "Measured: volume 12.79 Å³/atom (diffraction)."], "structure": {"cell": {"a": 5.039, "b": 8.074, "c": 7.342, "beta": 108.82}, "sites": [["Y", "4f", 0.2296, 0.0079, 0.2521], ["Si", "2e", 0.1532, 0.25, 0.5732], ["Si", "2e", 0.7131, 0.25, 0.1326], ["O", "2e", 0.4279, 0.25, 0.1856], ["O", "2e", 0.9288, 0.25, 0.6872], ["O", "2e", 0.9897, 0.25, 0.3354], ["O", "4f", 0.2173, 0.5847, 0.9663], ["O", "4f", 0.3305, 0.0805, 0.5934]], "relaxed_in": "r²SCAN", "before_relaxation": {"source": "a calculated one from the Materials Project", "space_group": "P2_1/m", "cell": {"a": 5.096, "b": 8.155, "c": 7.42, "beta": 108.78}, "sites": [["Y", "4f", 0.2307, 0.0078, 0.2517], ["Si", "2e", 0.154, 0.25, 0.5731], ["Si", "2e", 0.714, 0.25, 0.1329], ["O", "2e", 0.429, 0.25, 0.1855], ["O", "2e", 0.9305, 0.25, 0.6877], ["O", "2e", 0.9908, 0.25, 0.3353], ["O", "4f", 0.2162, 0.5848, 0.9659], ["O", "4f", 0.3316, 0.0809, 0.5927]]}}, "notes_on_the_results": {"notes": ["Through its 7 O, Y shares edges with 3 Y and 2 Si, and corners with 1 Y and 4 Si. Through its 4 O, each Si shares edges with 2 Y, and corners with 4 Y and 1 Si (Si–O–Si 156°).", "The crystal lies 6 meV per atom above another structure of this formula, a measured one (COD 2013549) in space group C2/m. That structure has a formation energy of −3.505 eV per atom and 13.1 Å³ per atom, and is listed with 11 atoms in its primitive cell. On its own mesh of k-points, that structure's gap is 5.5 eV in r²SCAN.", "The relaxed crystal is itself among the listed phases, one from the Materials Project, and the Materials Project or the COD lists a sample in its space group.", "No moments survive from a start with parallel spins.", "The band gap is indirect, from the zone-boundary point k = (0.5, 0, 0) to Γ. The least direct gap lies at Γ. Here k is in the reciprocal axes of the conventional cell."]}, "run_times": {"relaxation_and_ground_state": ["r²SCAN single point, 2 runs (22 atoms): 17 s (36 k-points, spin-polarised) and 98 s (144 k-points) on 4 vCPUs.", "r²SCAN relaxation (22 atoms, 36 k-points, 5 steps): 26 s on 4 vCPUs (Intel Xeon Platinum 8488C).", "r²SCAN single point with band energies, 2 runs (22 atoms, 36 k-points): 14 s (bands at 10 k-points) and 16 s (bands at 88 k-points) on 4 vCPUs.", "Together these used 11 vCPU-minutes."]}}